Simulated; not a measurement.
{"formula": "YCu2Ge2", "space_group": "I4/mmm", "property": "relaxed structure and formation energy", "method": {"name": "r²SCAN", "program": "dft", "known_error": "On alloys and other crystals with few anions or none in our tests, it missed measured formation enthalpies by 0.05 eV per atom and volumes by 1.5% on average."}, "notes": ["A learned potential took the relaxation's first steps, and DFT finished it. No distortion of lower symmetry was looked for, except any that an order of spins or orbitals brings, so the crystal may be unstable against one.", "The hull is built from a list of measured and predicted phases of these elements, in the same method. Most of those were relaxed by a learned potential and then loosely by DFT, which in a few left the potential's cell as it was.", "In our tests the cohesive energies of 22 transition metals missed by 0.4 eV per atom on average, and a compound carries its elements' errors in proportion.", "The states at the Fermi level are averaged over about 0.1 eV.", "The formation energy is relative to hcp Y (ferromagnetic in r²SCAN, unlike the real metal; the moments lower it by about 40 meV per atom), fcc Cu and diamond Ge.", "Our list of phases has no other structure of this formula, so none was compared."], "values": {"formation_energy_eV_per_atom": -0.552, "energy_above_hull_meV_per_atom": 0, "cohesive_energy_eV_per_atom": 4.49, "band_gap_eV": 0.0, "states_at_fermi_level_per_eV_per_atom": 0.22, "unenhanced_sommerfeld_coefficient_mJ_per_K2_per_mol_of_atoms": 0.52, "density_g_per_cm3": 7.19, "volume_Å3_per_atom": 16.69, "magnetic_order": "none", "dimensions_of_bonding": 3, "is_polar": false, "nearest_neighbours_Å": {"Cu–Ge": 2.42, "Y–Ge": 3.1}, "neighbours": {"Y": "8 Ge at 3.10 Å and 8 Cu at 3.26 Å", "Cu": "4 Ge at 2.42 Å, 4 Cu at 2.85 Å and 4 Y at 3.26 Å", "Ge": "4 Cu at 2.42 Å, 1 Ge at 2.45 Å and 4 Y at 3.10 Å"}, "lowest_mixture_of_other_formulas": [{"formula": "Y3Cu4Ge4", "space_group": "Immm", "share_of_atoms": 0.733, "formation_energy_eV_per_atom": -0.689, "structure_is_from": "the Materials Project"}, {"formula": "Cu", "share_of_atoms": 0.133}, {"formula": "Ge", "share_of_atoms": 0.133}], "energy_above_that_mixture_meV_per_atom": -46}, "structure": {"cell": {"a": 4.033, "c": 10.257}, "sites": [["Y", "2a", 0, 0, 0], ["Cu", "4d", 0, 0.5, 0.25], ["Ge", "4e", 0, 0, 0.3805]], "relaxed_in": "r²SCAN", "before_relaxation": {"source": "a calculated one from the Materials Project", "space_group": "I4/mmm", "cell": {"a": 4.031, "c": 10.274}, "sites": [["Y", "2a", 0, 0, 0], ["Cu", "4d", 0, 0.5, 0.25], ["Ge", "4e", 0, 0, 0.3807]]}}, "notes_on_the_results": {"notes": ["The relaxed crystal is itself among the listed phases, one from the Materials Project, and the Materials Project or the COD lists a sample in its space group.", "No lower state came from starting with parallel spins."]}, "run_times": {"relaxation_and_ground_state": ["r²SCAN single point, 5 runs (5 atoms): from 3 s (400 k-points, light settings) to 11 s (400 k-points, spin-polarised, light settings) on 4 vCPUs (AMD EPYC), summing to 36 s.", "r²SCAN relaxation (5 atoms, 512 k-points, 5 steps): 14 s on 4 vCPUs (AMD EPYC).", "r²SCAN single point with band energies (5 atoms, 512 k-points, bands at 284 k-points): 13 s on 4 vCPUs (AMD EPYC).", "Together these used 4.2 vCPU-minutes."]}}